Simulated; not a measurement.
{"formula": "CsRuBr6", "space_group": "F-43m", "property": "relaxed structure and formation energy", "method": {"name": "r²SCAN+rVV10", "program": "dft"}, "notes": ["The hull is built from a list of measured and predicted phases of these elements, in the same method. Most of those were relaxed by a learned potential and then loosely by DFT, which in a few left the potential's cell as it was.", "In our tests the cohesive energies of 22 transition metals missed by 0.4 eV per atom on average, and a compound carries its elements' errors in proportion.", "The formation energy is relative to bcc Cs, hcp Ru and solid Br₂.", "Our list of phases has no other structure of this formula, so none was compared.", "Its gap is called direct or indirect in the zone of the magnetic cell, which is twice as large as the crystal's primitive cell and folds its bands.", "Without a U, the gap in r²SCAN+rVV10 of a compound with moments on an open d shell can be several times too narrow.", "The calculation leaves out spin–orbit coupling, which is strong on Ru, and can change or remove the moments, and with them the order and any gap.", "r²SCAN+rVV10 can choose the wrong magnetic order, or give one to a crystal that really has none."], "caution": "Some of these results are doubtful; see the notes after them.", "structure": {"cell": {"a": 10.409}, "sites": [["Cs", "4a", 0, 0, 0], ["Ru", "4c", 0.25, 0.25, 0.25], ["Br", "24g", 0.0125, 0.25, 0.25]], "relaxed_in": "r²SCAN+rVV10", "before_relaxation": {"source": "a calculated one, made by putting other elements into a structure from the Materials Project or the Crystallography Open Database and relaxing it with the learned potential PET-OMat", "space_group": "F-43m", "cell": {"a": 10.999}, "sites": [["Cs", "4a", 0, 0, 0], ["Ru", "4c", 0.25, 0.25, 0.25], ["Br", "24g", 0.024, 0.25, 0.25]]}}, "values": {"formation_energy_eV_per_atom": -0.739, "energy_above_hull_meV_per_atom": 53, "cohesive_energy_eV_per_atom": 2.78, "band_gap_eV": 0.28, "gap_is_direct": true, "least_direct_gap_eV": 0.28, "density_g_per_cm3": 4.2, "volume_Å3_per_atom": 35.25, "magnetic_order": "antiferromagnetic", "kind_of_order_is_decided_in_this_method": true, "net_moment_μB_per_formula_unit": 0.0, "dimensions_of_bonding": 3, "is_polar": false, "nearest_neighbours_Å": {"Ru–Br": 2.47, "Cs–Br": 3.68}, "neighbours": {"Cs": "12 Br at 3.68 Å [CsBr₁₂ cuboctahedron]", "Ru": "6 Br at 2.47 Å [RuBr₆ octahedron]", "Br": "1 Ru at 2.47 Å and 2 Cs at 3.68 Å"}, "lowest_mixture_of_other_formulas": [{"formula": "Cs2RuBr6", "space_group": "Fm-3m", "share_of_atoms": 0.562, "formation_energy_eV_per_atom": -1.218, "structure_is_from": "Alexandria"}, {"formula": "RuBr4", "space_group": "Pbca", "share_of_atoms": 0.312, "formation_energy_eV_per_atom": -0.344, "structure_is_by_analogy": true}, {"formula": "Br2", "share_of_atoms": 0.125}], "energy_above_that_mixture_meV_per_atom": 53}, "notes_on_the_results": {"notes": ["DFT reaches this structure both by itself and after a learned potential has taken the relaxation's first steps. No distortion of lower symmetry was looked for, except any that an order of spins or orbitals brings, so the crystal may be unstable against one.", "In its magnetic order, a distortion strains the crystal by up to 0.8% and shifts atoms by up to 0.02 Å, which is averaged out in the structure that is given."], "on_the_method": {"known_error": "On compounds with a large volume per atom in our tests, it missed measured formation enthalpies by 0.06 eV per atom and volumes by 1.7% on average. Its competing phases and elements may have used any of our builds. Put on one zero, their energies agreed within 0.13 meV per atom in nine of ten, but about one magnetic run in fifty ended in another state."}}, "run_times": {"relaxation_and_ground_state": ["r²SCAN+rVV10 single point, 9 runs: from 6 s (8 atoms, 4×4×4 k-mesh, light settings) to 21 s (16 atoms, 32 k-points, spin-polarised, light settings) on 4 vCPUs, summing to 2.2 min.", "r²SCAN+rVV10 relaxation, 3 runs (8 atoms, spin-polarised): from 14 s (4×4×4 k-mesh, 2 steps) to 22 s (4×4×4 k-mesh, 5 steps) on 4 vCPUs, summing to 52 s.", "r²SCAN+rVV10 relaxation, 3 runs (spin-polarised, 5 steps): from 8 s (8 atoms, 5×5×5 k-mesh) to 30 s (16 atoms, 64 k-points) on 16 vCPUs (AMD EPYC), summing to 46 s.", "r²SCAN+rVV10 single point with band energies, 2 runs (16 atoms, 64 k-points, spin-polarised): 13 s (bands at 14 k-points) and 23 s (bands at 43 k-points) on 16 vCPUs (AMD EPYC).", "Together these used 34 vCPU-minutes."]}}